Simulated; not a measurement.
{"formula": "SrMgCr2O8", "space_group": "P-3m1", "property": "spin–orbit splittings at the band edges", "method": {"name": "r²SCAN with spin–orbit coupling", "program": "dft", "known_error": "In our tests on 11 semiconductors with no atom heavier than tellurium, r²SCAN's split-off energies were typically 5% under the measured ones (in Carrier and Wei, arXiv:cond-mat/0403409), while its gaps are usually too narrow, and its spin splittings have had only one test against measurement (Sakano et al., arXiv:1205.3005)."}, "notes": ["The bands, and so the gap, were made self-consistent with spin–orbit coupling, with no atom moved.", "The crystal has an inversion, which with time reversal keeps every level twofold, so no band's spins are split.", "Coordinates of k are in the reciprocal axes of the conventional cell.", "The remaining notes are on the crystal's structure and ground state.", "In a chromate or an alkali metal's vanadate, the gap in r²SCAN can be too wide, as four were by 15 to 23% in our tests."], "values": {"r²SCAN_gap_without_the_coupling_eV": 2.82, "r²SCAN_gap_with_the_coupling_eV": 2.82, "valence_top_at": "Γ", "conduction_bottom_at": "near k = (0, 0.37, 0.29)", "valence_spin_splitting_meV": 0, "valence_spin_splitting_coefficient_α_eV_Å": 0, "conduction_spin_splitting_meV": 0, "conduction_spin_splitting_coefficient_α_eV_Å": 0}, "structure": {"cell": {"a": 5.418, "c": 6.842}, "sites": [["Sr", "1a", 0, 0, 0], ["Mg", "1b", 0, 0, 0.5], ["Cr", "2d", "1/3", "2/3", 0.2312], ["O", "2d", "1/3", "2/3", 0.9947], ["O", "6i", 0.1671, 0.8329, 0.3063]], "relaxed_in": "r²SCAN", "starting_structure": "a calculated one from the Alexandria database"}, "ground_state": {"method": "r²SCAN", "program": "dft", "energy_above_hull_meV_per_atom": 22, "magnetic_order": "none"}, "notes_on_the_results": {"notes": ["Without the coupling, neither edge is a threefold level that lies clear of the other bands, so no split-off energy is given."]}, "run_times": {"this_property": ["r²SCAN+SOC single point with band energies (12 atoms, 72 k-points, with a search for the band edges over many further k-points): 10 s on 16 vCPUs (AMD EPYC)."]}}